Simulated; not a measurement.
{"formula": "Sr3Mg2Au4Ga2", "space_group": "P-3m1", "property": "electric field gradients and quadrupole couplings", "method": {"name": "r²SCAN", "program": "dft", "known_error": "These runs use's own PAW data, which differ from the ground state's."}, "notes": ["The gradients are for atoms at rest. Vzz is the tensor's principal value of largest size. A coupling is the size of eQVzz/h, for the isotope's tabulated quadrupole moment Q (Stone, IAEA, INDC(NDS)-0833, 2021). A site's number counts its element's sites in the structure's order.", "Spin–orbit coupling is left out, which can move the gradients at and beside Au. In our tests it moved some heavy elements' by next to nothing, and Bi's in Bi₂Se₃ by over half."], "caution": "Some of these results are doubtful; see the notes after them.", "values": {"sites": {"Sr1": {"Vzz_1e21_V_per_m2": -2.27, "asymmetry": 0.0, "isotope": "87Sr", "quadrupole_coupling_size_MHz": 16.7, "highest_NQR_line_MHz": 2.79}, "Sr2": {"Vzz_1e21_V_per_m2": -1.33, "asymmetry": 0.0, "isotope": "87Sr", "quadrupole_coupling_size_MHz": 9.84, "highest_NQR_line_MHz": 1.64}, "Mg": {"Vzz_1e21_V_per_m2": -0.12, "asymmetry": 0.0, "isotope": "25Mg", "quadrupole_coupling_size_MHz": 0.586, "highest_NQR_line_MHz": 0.176}, "Au1": {"Vzz_1e21_V_per_m2": 34.5, "asymmetry": 0.0, "Vzz_axis": "along c", "isotope": "197Au", "quadrupole_coupling_size_MHz": 456, "highest_NQR_line_MHz": 228}, "Au2": {"Vzz_1e21_V_per_m2": 2.39, "asymmetry": 0.0, "Vzz_axis": "along c (towards a neighbouring Mg)", "isotope": "197Au", "quadrupole_coupling_size_MHz": 31.6, "highest_NQR_line_MHz": 15.8}, "Ga": {"Vzz_1e21_V_per_m2": 11.5, "asymmetry": 0.0, "isotope": "69Ga", "quadrupole_coupling_size_MHz": 47.7, "highest_NQR_line_MHz": 23.8}}}, "structure": {"cell": {"a": 4.524, "c": 15.881}, "sites": [["Sr", "1a", 0, 0, 0], ["Sr", "2c", 0, 0, 0.2671], ["Mg", "2d", "1/3", "2/3", 0.4396], ["Au", "2d", "1/3", "2/3", 0.1326], ["Au", "2d", "1/3", "2/3", 0.6115], ["Ga", "2d", "1/3", "2/3", 0.8653]], "relaxed_in": "r²SCAN", "starting_structure": "a calculated one from the Alexandria database"}, "ground_state": {"method": "r²SCAN", "program": "dft", "energy_above_hull_meV_per_atom": 61, "magnetic_order": "none"}, "notes_on_the_results": {"notes": ["At Au2, a coarser mesh of k-points changes the gradient by 6%.", "By Löwdin's projections in the DFT code, Au1's d orbitals hold 9.60 electrons, and dxy + dx²−y² − (dxz + dyz)/2 − dz² is −0.06, with z along the axis of Vzz; Au2's d orbitals hold 9.81 electrons, and dxy + dx²−y² − (dxz + dyz)/2 − dz² is +0.01, with z along the axis of Vzz. These counts move charge from anions to cations, so they compare only between sites with like neighbours, and to about 0.03 electron. A positive imbalance makes Vzz more positive, but uneven p orbitals, which aren't counted, often outweigh it.", "The gradient at Au1 and Au2 is less sure than the known error says. Those of linear gold(I) were 11 to 38% too small, and those of square-planar gold(III) up to 1.9 mm/s off, most of all where the measured one is near zero.", "At Sr1, Sr2, Mg and Ga, a coarser mesh of k-points may change the gradient by up to a quarter, or by 0.04 × 10²¹ V/m² where it is small."]}, "run_times": {"this_property": ["r²SCAN single point with electric field gradients (11 atoms, 784 k-points): 78 s on 4 vCPUs (Intel Xeon).", "r²SCAN single point with electric field gradients on a coarser k-mesh as a check (11 atoms, 450 k-points): 41 s on 4 vCPUs (Intel Xeon).", "r²SCAN single point (11 atoms, 450 k-points): 45 s on 4 vCPUs (AMD EPYC).", "Together these used 11 vCPU-minutes."]}}